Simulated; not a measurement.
{"formula": "C5H11F4N2P", "space_group": "P-1", "property": "orbital make-up of the electronic states", "method": {"name": "r²SCAN+rVV10, with Löwdin's projections of the states", "program": "our DFT code", "known_error": "In our tests on 61 crystals, our DFT code and VASP agreed within 0.05 eV on a centre and 1 point on a share nine times in ten, but another choice of orbitals often changes a share by 10 to 60% of itself, and typically moves a centre by 0.1 eV, or by 0.3 for an early metal's d and 0.7 for a metal's p."}, "notes": ["Our DFT code projects the states on free atoms' orbitals, made orthogonal by Löwdin's method, and our own script averages over energy, so counts and shares are approximate.", "A shell's centre is the mean energy of the middle 80% of its filled states, over all its element's atoms, and its marks are the means around their 10% and 90% points. Its count includes its share of the bonds, so a formally empty shell has one too.", "What a shell has below the lowest energy that is counted, as in the 2s bands of N, O and F, is left out, so its count can be short.", "Energies are from the valence-band top, and states are counted down to −12 eV. A shell may have gaps between its marks, so its centre is a mean and needn't be a level. Weight in a distant band can pull a mark far out, and the centre too.", "The shares of the highest filled and the lowest empty state are means over any states that are degenerate with them. Those within 0.3 eV can differ, since a flatter band nearby can outweigh that state.", "The rest of the states lies in shells that aren't named, such as most elements' outer s, or in no orbital, as between the atoms.", "The remaining notes are on the crystal's structure and ground state.", "In a crystal of molecules, the gap in r²SCAN+rVV10 was typically 35 to 45% narrower than by G₀W₀ in our tests."], "structure": {"cell": {"a": 7.147, "b": 7.329, "c": 8.393, "alpha": 75.88, "beta": 77.75, "gamma": 62.92}, "sites": [["C", "2i", 0.0632, 0.4501, 0.2526], ["C", "2i", 0.1027, 0.2019, 0.722], ["C", "2i", 0.2283, 0.659, 0.612], ["C", "2i", 0.2633, 0.6695, 0.1307], ["C", "2i", 0.2537, 0.3025, 0.6441], ["H", "2i", 0.0629, 0.1421, 0.6332], ["H", "2i", 0.1158, 0.8201, 0.607], ["H", "2i", 0.161, 0.0775, 0.8262], ["H", "2i", 0.2264, 0.7573, 0.0074], ["H", "2i", 0.2863, 0.7654, 0.1989], ["H", "2i", 0.3158, 0.6365, 0.4894], ["H", "2i", 0.3111, 0.2864, 0.5148], ["H", "2i", 0.3395, 0.6204, 0.6996], ["H", "2i", 0.4061, 0.5281, 0.1208], ["H", "2i", 0.3898, 0.2433, 0.7123], ["H", "2i", 0.4069, 0.0154, 0.1199], ["P", "2i", 0.262, 0.1984, 0.1774], ["N", "2i", 0.0875, 0.6248, 0.2186], ["N", "2i", 0.123, 0.5224, 0.6589], ["F", "2i", 0.0655, 0.1818, 0.1191], ["F", "2i", 0.2264, 0.0656, 0.3621], ["F", "2i", 0.2929, 0.3375, -0.0039], ["F", "2i", 0.454, 0.2193, 0.2409]], "relaxed_in": "r²SCAN+rVV10", "starting_structure": "a measured one from the Crystallography Open Database"}, "values": {"filled_shells": {"C 2p": {"electrons_per_atom": 2.9, "centre_eV": -5.35, "lower_mark_eV": -9.0, "upper_mark_eV": -3.2}, "H 1s": {"electrons_per_atom": 0.7, "centre_eV": -5.1, "lower_mark_eV": -9.2, "upper_mark_eV": -2.0}, "P 3p": {"electrons_per_atom": 1.5, "centre_eV": -7.31, "lower_mark_eV": -9.4, "upper_mark_eV": -2.9}, "N 2p": {"electrons_per_atom": 3.1, "centre_eV": -5.05, "lower_mark_eV": -9.9, "upper_mark_eV": -0.1}, "F 2p": {"electrons_per_atom": 5.6, "centre_eV": -4.87, "lower_mark_eV": -8.0, "upper_mark_eV": -2.8}}, "shares_within_0.3_eV_of_the_valence_band_top_percent": {"N 2p": 69, "H 1s": 21, "C 2p": 7, "F 2p": 1, "the rest": 1}, "shares_within_0.3_eV_of_the_conduction_band_bottom_percent": {"C 2p": 49, "N 2p": 29, "H 1s": 10, "P 3p": 3, "F 2p": 3, "the rest": 6}, "shares_of_the_highest_filled_state_percent": {"N 2p": 69, "H 1s": 20, "C 2p": 9, "the rest": 1}, "shares_of_the_lowest_empty_state_percent": {"C 2p": 48, "N 2p": 27, "H 1s": 11, "P 3p": 4, "F 2p": 3, "the rest": 6}}, "ground_state": {"method": "r²SCAN+rVV10", "program": "our DFT code", "energy_above_hull_meV_per_atom": 162, "magnetic_order": "none"}, "notes_on_the_results": {"notes": ["The remaining notes are on the crystal's structure and ground state.", "Its volume ends 8% smaller than in the measured structure from which it began. The calculation leaves out thermal and zero-point expansion."]}, "run_times": {"this_property": ["Our DFT code, r²SCAN+rVV10 single point with density of states (46 atoms, 48 k-points, 567-point k-mesh for the density of states): 1.9 min on 16 vCPUs (Intel Xeon)."]}}